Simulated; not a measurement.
{"subject": "Diffusion of one Co adatom at a B step (with a triangular microfacet) of Ag(111)", "series": ["Adatoms at a B step (with a triangular microfacet) of Ag(111), in which the adatom changes", "Co adatoms at a B step (with a triangular microfacet) of metals' close-packed faces, in which the substrate's metal changes"], "substrate": "The cell has Ag₉₆ and one adatom, in 11.53 × 13.52 Å at 90°, and is 25.5 Å high. It was cut from the fcc crystal (a = 4.077 Å in r²SCAN+rVV10), with close-packed rows along x, and its lowest 48 atoms are held. The slab is the vicinal (3 3 2) face, whose straight steps have no kinks and lie only five or six rows apart. The clean slab was relaxed in each semilocal method, also from one random shake, which found nothing lower by over 0.02 eV. No other reconstruction was tried, whatever the real face does.", "method": {"r²SCAN+rVV10": "Plane-wave PAW in the DFT code, with a cutoff of 510 eV (the middle of a smooth one), 3 × 3 k-points centred on Γ, Gaussian smearing of 0.15 eV extrapolated to zero, and a dipole correction. Spin is collinear, with a free moment. Each site and saddle is converged to 0.03 eV/Å on DFT's own forces, and each saddle's DFT curvature along its path is negative or nearly zero, unless a doubt says otherwise. Forces had an SCF tolerance of 1e-6 eV an atom, which is looser than the default. Each energy had the default, and the program's search for lower electronic states.", "PBEsol": "Converged in the same way at its own lattice constant (-0.6%), with a cutoff of 420 eV. Its points began at r²SCAN+rVV10's, and it had no search of its own for other sites or paths.", "RPBE": "Converged in the same way at its own lattice constant (+3.3%), with a cutoff of 420 eV. Its points began at r²SCAN+rVV10's, and it had no search of its own for other sites or paths.", "search": "The learned potential PET-OMat-S v1.0.0, corrected to this case's 26 r²SCAN+rVV10 points, proposed the structures. From 18 unlike places it found 5 sites and traced 4 paths between sites, and 3 exchanges with one surface atom, of which DFT followed the lowest if it came within about 0.6 eV of the hops. Every energy here is DFT's, but which sites a saddle joins, and the stability of each point in other directions, rest on that corrected potential.", "left_out": "The energies have no zero-point or thermal part, and no spin–orbit coupling. The cell is neutral, and the surface has no defects but those named."}, "known_errors": ["Against 5 measured barriers along steps, r²SCAN+rVV10's median error is 35% (0.27 eV), and against 10 measured Ehrlich–Schwoebel barriers it is 0.15 eV (120% of their mean size), with 0.68 eV the worst. PBEsol's are 39% and 136%, and RPBE's 30% and 98%. Always guessing the median measured value would err by 18% and 0.05 eV (44%), so both miss our marks. It was noticed afterwards that one measured descent probably counts from a trap at the step's brink. Counted so, r²SCAN+rVV10's median error falls to 0.10 eV (85%), which still misses. Real steps have kinks, at which descent can be easier. On flat faces, mostly of metals, r²SCAN+rVV10's barriers have a median error of 26% against 87 measurements, which misses our mark of 20%.", "Against 26 measured adsorption energies of metal atoms, nearly all on metals, r²SCAN+rVV10's median error is 26% (0.53 eV; always guessing the measured median gives 15%), and it binds too strongly in 21. That misses our mark of 10%.", "A harder search from other starts, begun on another potential, was made for 7 random cases of this sort (1 slower one had not ended, and may do worse). It changed none of 27 barriers by over 0.03 eV, and 1 more had a value in only one of the searches. Rearranged structures are only met by chance, and it met one over 0.1 eV below the usual search's lowest in none of those cases.", "In 4 random cases at steps, one more layer with a finer k-mesh and more vacuum changed barriers by a mean of 0.02 eV (4% of their mean size) and at most 0.05 eV, and adsorption energies by a mean of 0.01 eV (1% or less of their mean size) and at most 0.01 eV. It changed one case's Ehrlich–Schwoebel barriers by more, from +0.09 to -0.06 eV by a hop, and from -0.07 to -0.16 by exchange. Wider terraces weren't tried. "], "meanings": "An adsorption energy is from the clean slab and the free atom, and is negative where the atom binds. The terrace's hop runs along the step, between the first and second rows behind the edge's own. A barrier for descending counts from the lowest site at the brink, or from the terrace's if the brink has none. An Ehrlich–Schwoebel barrier is the descent's saddle less that of the terrace's hop. In an exchange the adatom takes the place of an atom of the edge, and pushes it out to the step's foot. Exchange on the terrace and along the foot isn't covered, though on some (100) faces it is the terrace's easier move.", "energies_eV": {"barrier for hopping on the terrace": {"r²SCAN+rVV10": 0.057, "PBEsol": 0.073, "RPBE": 0.057}, "barrier for hopping along the step's foot": {"r²SCAN+rVV10": 0.345, "PBEsol": 0.345, "RPBE": 0.276}, "barrier for descending by a hop": {"r²SCAN+rVV10": 0.492, "PBEsol": 0.552, "RPBE": 0.385}, "Ehrlich–Schwoebel barrier, by a hop": {"r²SCAN+rVV10": 0.432, "PBEsol": 0.465, "RPBE": 0.3}, "barrier for descending by exchange": {"r²SCAN+rVV10": 0.087, "PBEsol": 0.086, "RPBE": 0.066}, "Ehrlich–Schwoebel barrier, by exchange": {"r²SCAN+rVV10": 0.027, "PBEsol": -0.001, "RPBE": -0.019}, "energy at the step's foot, from the terrace": {"r²SCAN+rVV10": -0.685, "PBEsol": -0.729, "RPBE": -0.515}, "adsorption energy at the step's foot": {"r²SCAN+rVV10": -3.328, "PBEsol": -3.546, "RPBE": -2.449}}, "agreement_between_methods": ["The barrier for hopping along the step's foot spans 0.069 eV among these 3 methods, or 21% of their mean size.", "The adsorption energy at the step's foot spans 1.097 eV among these 3 methods, or 35% of their mean size.", "Of descent by a hop and descent by exchange, descent by exchange is lower in r²SCAN+rVV10, PBEsol and RPBE."], "rates_per_second": {"about": "At 25, 100, 250 and 400 °C, for crossing one copy of that saddle from the site that its barrier counts from, by transition-state theory with no tunnelling or recrossing. Every method takes r²SCAN+rVV10's prefactors, which treat the adatom alone, on a held slab, as a quantum harmonic oscillator. The prefactors haven't been checked against measurements, and an error of 0.1 eV in a barrier changes a rate 49-fold at 25 °C and 5.6-fold at 400 °C.", "hopping on the terrace": {"prefactor": "2.1e12, 2.1e12, 2.1e12, 2.1e12 (from vibrations of 2.8, 2.9 and 5.2 THz at the site, and 3.8 and 5.2 THz across the saddle)", "note": "The barrier is under 3 kT from 25 °C in r²SCAN+rVV10, PBEsol and RPBE. The motion is then no longer by separate hops, and the rate is only a scale.", "r²SCAN+rVV10": "2.3e11, 3.6e11, 6.0e11, 8.0e11", "PBEsol": "1.2e11, 2.2e11, 4.2e11, 6.1e11", "RPBE": "2.3e11, 3.6e11, 6.0e11, 8.0e11", "fastest_over_slowest": "1.9, 1.6, 1.4, 1.3"}, "hopping along the step's foot": {"prefactor": "2.3e12, 2.3e12, 2.3e12, 2.3e12 (from vibrations of 2.8, 4.2 and 4.9 THz at the site, and 4.4 and 5.5 THz across the saddle)", "r²SCAN+rVV10": "3.5e6, 5.1e7, 1.1e9, 6.1e9", "PBEsol": "3.5e6, 5.1e7, 1.1e9, 6.1e9", "RPBE": "5.1e7, 4.4e8, 5.1e9, 2.0e10", "fastest_over_slowest": "15, 8.5, 4.6, 3.3"}, "descending by a hop": {"prefactor": "2.5e12, 2.5e12, 2.5e12, 2.5e12 (from vibrations of 2.8, 2.9 and 5.2 THz at the site, and 3.5 and 5.0 THz across the saddle)", "r²SCAN+rVV10": "1.2e4, 5.6e5, 4.5e7, 5.2e8", "PBEsol": "1.2e3, 8.7e4, 1.2e7, 1.8e8", "RPBE": "7.8e5, 1.6e7, 4.9e8, 3.3e9", "fastest_over_slowest": "6.7e2, 1.8e2, 41, 18"}, "descending by exchange": {"prefactor": "2.1e12, 2.1e12, 2.1e12, 2.1e12 (assumed to be that for hopping on the terrace, so these rates may be tenfold off or more)", "note": "The barrier is under 3 kT from 25 °C in RPBE, and from 100 °C in r²SCAN+rVV10 and PBEsol. The motion is then no longer by separate hops, and the rate is only a scale.", "r²SCAN+rVV10": "7.2e10, 1.4e11, 3.1e11, 4.8e11", "PBEsol": "7.5e10, 1.5e11, 3.2e11, 4.8e11", "RPBE": "1.6e11, 2.7e11, 4.9e11, 6.8e11", "fastest_over_slowest": "2.3, 1.9, 1.6, 1.4"}}, "sites_and_saddles_in_r²SCAN+rVV10": {"terrace site": {"nearest_neighbours_A": "3 Ag at 2.56", "distance_beyond_the_edge's_row_A": -3.25, "height_over_the_edge's_row_A": 1.98, "most_displaced_atom_of_the_slab": "Ag, by 0.06 Å", "adatom's_Bader_charge_e": 0.21, "adatom's_Hirshfeld_moment_muB": 2.16, "cell's_moment_muB": 2.14, "change_in_the_work_function_eV": -0.17, "atoms_around_the_adatom_A": "Co 0.00 0.00 0.00; Ag 1.49 1.14 -1.73; Ag -1.49 1.14 -1.73; Ag 0.00 -1.36 -2.17; Ag 0.00 3.51 -1.36; Ag 2.87 -1.31 -2.13; Ag -2.88 -1.31 -2.13"}, "saddle on the terrace": {"energy_over_the_terrace_site_eV": 0.057, "nearest_neighbours_A": "2 Ag at 2.50, 1 Ag at 2.93, 1 Ag at 2.95", "distance_beyond_the_edge's_row_A": -3.68, "height_over_the_edge's_row_A": 1.94, "most_displaced_atom_of_the_slab": "Ag, by 0.19 Å", "adatom's_Bader_charge_e": 0.21, "adatom's_Hirshfeld_moment_muB": 2.18, "cell's_moment_muB": 2.2, "change_in_the_work_function_eV": -0.15, "adatom's_rough_share_of_the_motion_along_the_path": 0.97, "atoms_around_the_adatom_A": "Co 0.00 0.00 0.00; Ag 0.82 -0.99 -2.15; Ag -0.78 1.68 -1.68; Ag -2.04 -0.86 -1.91; Ag 2.08 1.47 -1.49; Ag -0.68 -3.36 -2.46; Ag -3.61 1.56 -1.60; Ag 0.73 4.00 -1.26"}, "site at the brink": {"energy_over_the_terrace_site_eV": -0.003, "nearest_neighbours_A": "1 Ag at 2.55, 2 Ag at 2.56", "distance_beyond_the_edge's_row_A": -1.53, "height_over_the_edge's_row_A": 1.95, "most_displaced_atom_of_the_slab": "Ag, by 0.08 Å", "adatom's_Bader_charge_e": 0.2, "adatom's_Hirshfeld_moment_muB": 2.16, "cell's_moment_muB": 2.14, "change_in_the_work_function_eV": -0.16, "atoms_around_the_adatom_A": "Co 0.00 0.00 0.00; Ag 0.00 1.93 -1.67; Ag 1.48 -0.61 -2.00; Ag -1.48 -0.60 -2.00; Ag 2.86 1.83 -1.62; Ag -2.87 1.83 -1.62; Ag 0.00 -3.01 -2.40"}, "saddle of the descent by a hop": {"energy_over_the_terrace_site_eV": 0.489, "nearest_neighbours_A": "2 Ag at 2.51", "distance_beyond_the_edge's_row_A": 1.07, "height_over_the_edge's_row_A": 1.72, "most_displaced_atom_of_the_slab": "Ag, by 0.05 Å", "adatom's_Bader_charge_e": 0.16, "adatom's_Hirshfeld_moment_muB": 2.25, "cell's_moment_muB": 2.16, "change_in_the_work_function_eV": -0.14, "adatom's_rough_share_of_the_motion_along_the_path": 0.95, "atoms_around_the_adatom_A": "Co 0.00 0.00 0.00; Ag 1.49 -0.76 -1.87; Ag -1.50 -0.76 -1.87; Ag 0.00 -3.17 -2.21; Ag 0.00 0.61 -3.88; Ag 4.33 -0.76 -1.88; Ag -4.34 -0.76 -1.88"}, "saddle of the descent by exchange": {"energy_over_the_terrace_site_eV": 0.084, "nearest_neighbours_A": "1 Ag at 2.49, 1 Ag at 2.54, 1 Ag at 2.58", "distance_beyond_the_edge's_row_A": -1.05, "height_over_the_edge's_row_A": 1.63, "most_displaced_atom_of_the_slab": "Ag, by 0.75 Å", "adatom's_Bader_charge_e": 0.21, "adatom's_Hirshfeld_moment_muB": 2.16, "cell's_moment_muB": 2.13, "change_in_the_work_function_eV": -0.08, "adatom's_rough_share_of_the_motion_along_the_path": 0.3, "atoms_around_the_adatom_A": "Co 0.00 0.00 0.00; Ag -0.15 2.07 -1.38; Ag 1.36 -1.19 -1.78; Ag -1.55 -1.12 -1.73; Ag 2.61 1.28 -1.37; Ag -2.90 1.32 -1.39; Ag -0.11 0.24 -3.87; Ag -0.12 -3.56 -2.19"}, "site at the step's foot": {"energy_over_the_terrace_site_eV": -0.685, "nearest_neighbours_A": "1 Ag at 2.54, 2 Ag at 2.68, 2 Ag at 2.69", "distance_beyond_the_edge's_row_A": 2.33, "height_over_the_edge's_row_A": -0.25, "most_displaced_atom_of_the_slab": "Ag, by 0.17 Å", "adatom's_Bader_charge_e": 0.24, "adatom's_Hirshfeld_moment_muB": 2.11, "cell's_moment_muB": 2.17, "change_in_the_work_function_eV": -0.01, "atoms_around_the_adatom_A": "Co 0.00 0.00 0.00; Ag 0.00 -1.03 -2.32; Ag -1.44 1.46 -1.72; Ag 1.44 1.46 -1.72; Ag -1.43 -2.28 -0.12; Ag 1.43 -2.27 -0.13; Ag -2.88 -0.96 -2.17; Ag 2.89 -0.96 -2.17; Ag 0.00 3.89 -1.34"}, "saddle along the step's foot": {"energy_over_the_terrace_site_eV": -0.341, "nearest_neighbours_A": "2 Ag at 2.51, 2 Ag at 2.69", "distance_beyond_the_edge's_row_A": 2.25, "height_over_the_edge's_row_A": -0.25, "most_displaced_atom_of_the_slab": "Ag, by 0.27 Å", "adatom's_Bader_charge_e": 0.24, "adatom's_Hirshfeld_moment_muB": 2.11, "cell's_moment_muB": 2.11, "change_in_the_work_function_eV": -0.02, "adatom's_rough_share_of_the_motion_along_the_path": 0.83, "atoms_around_the_adatom_A": "Co 0.00 0.00 0.00; Ag 0.00 -2.50 -0.03; Ag 0.00 1.67 -1.87; Ag -1.42 -0.89 -2.10; Ag 1.42 -0.89 -2.10; Ag 2.84 -2.26 -0.11; Ag -2.84 -2.26 -0.11; Ag 2.87 1.53 -1.72; Ag -2.87 1.53 -1.72"}}, "clean_surface": {"work_function_eV": {"r²SCAN+rVV10": 4.37, "PBEsol": 4.46, "RPBE": 4.12}}, "free_atom": {"moment_muB": {"r²SCAN+rVV10": 3.0, "PBEsol": 3.0, "RPBE": 3.0}}, "run_times": ["r²SCAN+rVV10 relaxation of a bulk metal in the DFT code (1 atoms): 8 s on 8 vCPUs (AMD EPYC).", "r²SCAN+rVV10 relaxation of a clean slab (96 atoms): 615 s on 16 vCPUs (AMD EPYC).", "search for sites and paths on the learned potential PET-OMat-S v1.0.0 (97 atoms): 129 s on 8 vCPUs (Intel Xeon).", "r²SCAN+rVV10 single points that steer the search in the DFT code, 7 runs (97 atoms): 1,144 to 3,267 s each on 16 vCPUs (AMD EPYC, AMD EPYC 9755, Intel Xeon, Intel Xeon 6975P-C).", "search for sites and paths on the learned potential PET-OMat-S v1.0.0, corrected to the DFT points so far, 3 runs (97 atoms): 313 to 475 s each on 8 vCPUs (AMD EPYC).", "r²SCAN+rVV10 points that settle a minimum, and its search for lower states, in the DFT code, 4 runs (97 atoms): 1,085 to 2,196 s each on 16 vCPUs (AMD EPYC).", "convergence of a site or saddle in the DFT code, with no result as it ran out of memory, 4 runs: 1,667 to 6,382 s each on 16 vCPUs (AMD EPYC, Intel Xeon).", "r²SCAN+rVV10 points that settle a saddle, and its search for lower states, in the DFT code, 4 runs (97 atoms): 954 to 2,872 s each on 32 vCPUs (AMD EPYC).", "r²SCAN+rVV10 single point of a clean slab, with the search for lower states, in the DFT code (96 atoms): 1,608 s on 16 vCPUs (AMD EPYC 9755).", "r²SCAN+rVV10 states of a free atom in the DFT code (1 atoms): 152 s on 8 vCPUs (AMD EPYC).", "r²SCAN+rVV10 single points for the adatom's vibrations in the DFT code, 6 runs (97 atoms): 2,861 to 6,708 s each on 16 vCPUs (AMD EPYC).", "PBEsol relaxation of a bulk metal in the DFT code (1 atoms): 8 s on 8 vCPUs (AMD EPYC).", "PBEsol relaxation of a clean slab, 2 runs (96 atoms): 49 to 337 s each on 16 vCPUs (AMD EPYC).", "PBEsol single point of a clean slab, with the search for lower states, in the DFT code (96 atoms): 371 s on 16 vCPUs (AMD EPYC).", "PBEsol states of a free atom in the DFT code (1 atoms): 26 s on 8 vCPUs (AMD EPYC).", "PBEsol points that settle a minimum, and its search for lower states, in the DFT code, 3 runs (97 atoms): 606 to 964 s each on 16 vCPUs (AMD EPYC, Intel Xeon).", "PBEsol points that settle a saddle, and its search for lower states, in the DFT code, 4 runs (97 atoms): 926 to 1,551 s each on 16 vCPUs (AMD EPYC, Intel Xeon).", "RPBE relaxation of a bulk metal in the DFT code (1 atoms): 8 s on 8 vCPUs (AMD EPYC).", "RPBE relaxation of a clean slab, 2 runs (96 atoms): 40 to 499 s each on 16 vCPUs (AMD EPYC).", "RPBE single point of a clean slab, with the search for lower states, in the DFT code (96 atoms): 484 s on 16 vCPUs (AMD EPYC).", "RPBE states of a free atom in the DFT code (1 atoms): 30 s on 8 vCPUs (AMD EPYC).", "RPBE points that settle a minimum, and its search for lower states, in the DFT code, 3 runs (97 atoms): 1,181 to 2,413 s each on 16 vCPUs (Intel Xeon).", "RPBE points that settle a saddle, and its search for lower states, in the DFT code, 4 runs (97 atoms): 1,467 to 6,520 s each on 16 vCPUs (AMD EPYC)."]}